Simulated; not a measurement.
{"formula": "Ta4Ir5Zn", "space_group": "P4/mmm", "property": "Mössbauer parameters", "of": {"nucleus": "193Ir"}, "method": {"name": "r²SCAN", "program": "dft", "known_error": "These runs use's own PAW data, which differ from the ground state's."}, "notes": ["Spin–orbit coupling is left out, which can move the gradients at and beside Ta and Ir. In our tests it moved some heavy elements' by next to nothing, and Bi's in Bi₂Se₃ by over half."], "caution": "Some of these results are doubtful; see the notes after them.", "values": {"sites": {"Ir1": {"isomer_shift_mm_per_s": 0.9, "quadrupole_splitting_mm_per_s": -0.55, "Vzz_1e21_V_per_m2": -3.56, "asymmetry": 0, "Vzz_axis": "along c"}, "Ir2": {"isomer_shift_mm_per_s": 0.9, "quadrupole_splitting_mm_per_s": null}, "Ir3": {"isomer_shift_mm_per_s": 0.33, "quadrupole_splitting_mm_per_s": 1.39, "Vzz_1e21_V_per_m2": 8.99, "asymmetry": 0, "Vzz_axis": "along c"}}, "mean_isomer_shift_mm_per_s": 0.67}, "structure": {"cell": {"a": 2.894, "c": 18.404}, "sites": [["Ta", "2g", 0, 0, 0.1034], ["Ta", "2g", 0, 0, 0.3113], ["Ir", "1c", 0.5, 0.5, 0], ["Ir", "2h", 0.5, 0.5, 0.2071], ["Ir", "2h", 0.5, 0.5, 0.4088], ["Zn", "1b", 0, 0, 0.5]], "relaxed_in": "r²SCAN", "starting_structure": "a calculated one from the Alexandria database"}, "ground_state": {"method": "r²SCAN", "program": "dft", "energy_above_hull_meV_per_atom": 54, "magnetic_order": "none"}, "notes_on_the_results": {"notes": ["The parameters are for atoms at rest. Velocities are for the γ ray of 73 keV. The splitting has the sign of eQVzz, for the ground level's tabulated quadrupole moment Q of +751 mb (Stone, IAEA, INDC(NDS)-0833, 2021). A site's number counts its element's sites in the structure's order.", "At Ir1, a coarser mesh of k-points changes the quadrupole splitting by 0.05 mm/s.", "At Ir2 the calculation gives a quadrupole splitting of +0.03 mm/s, from Vzz = +0.200 along c and η = 0 (a coarser mesh of k-points changes it by 0.06 mm/s), with Vzz in 10²¹ V/m². The mesh changes the quadrupole splitting by more than its size, so it isn't given as a value.", "By Löwdin's projections in the DFT code, Ir1's d orbitals hold 7.91 electrons, and dxy + dx²−y² − (dxz + dyz)/2 − dz² is 0.00, with z along the axis of Vzz; Ir2's d orbitals hold 7.92 electrons, and dxy + dx²−y² − (dxz + dyz)/2 − dz² is −0.04, with z along the axis of Vzz; Ir3's d orbitals hold 8.13 electrons, and dxy + dx²−y² − (dxz + dyz)/2 − dz² is −0.02, with z along the axis of Vzz. These counts move charge from anions to cations, so they compare only between sites with like neighbours, and to about 0.03 electron. A positive imbalance makes Vzz more positive, but uneven p orbitals, which aren't counted, often outweigh it.", "The isomer shift is against Ir metal, from the density at the nucleus by a straight line that is fitted to the measured shifts of 7 sites. So few sites make the known error itself unsure, and five of them are complex ions, which we calculated in salts of our own choice."]}, "run_times": {"this_property": ["r²SCAN single point with electric field gradients (10 atoms, 2,646 k-points): 2.1 min on 4 vCPUs (Intel Xeon).", "r²SCAN single point with electric field gradients on a coarser k-mesh as a check (10 atoms, 1,296 k-points): 1.9 min on 4 vCPUs (Intel Xeon).", "r²SCAN single point (10 atoms, 576 k-points): 25 s on 4 vCPUs (AMD EPYC).", "Together these used 17 vCPU-minutes."]}}